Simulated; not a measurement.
{"formula": "CaPdP2O7", "space_group": "Imma", "property": "large polarons", "method": {"name": "r²SCAN, by Fröhlich's model and Feynman's solution of it, from the band masses, the Born charges and the vibrations at Γ", "program": "dft", "known_error": "In our tests on six simple semiconductors and halides, the electrons' coupling lay within 20% of the value that follows from measurements in five (listed by Devreese, arXiv:cond-mat/0004497) and was half of it in CuCl (whose measured phonon we took from memory), and holes, edges of d or f bands and compounds of Pb, Bi or Po weren't tested."}, "notes": ["Masses are in electron masses, at the polar phonons' energy from each band edge, and α is the Fröhlich coupling. The model leaves out short-range forces, which can trap a carrier whatever its α.", "Here k is in the reciprocal vectors of the cell that is given."], "caution": "Some of these results are doubtful; see the notes after them.", "values": {"electron_frohlich_coupling": 8.21, "electron_polaron_binding_meV": null, "electron_polaron_mass_m_e": null, "hole_frohlich_coupling": 5.18, "hole_polaron_binding_meV": 283, "hole_polaron_mass_m_e": null, "mean_longitudinal_polar_phonon_meV": 44}, "structure": {"cell": {"a": 5.873, "b": 12.963, "c": 7.26}, "sites": [["Ca", "4a", 0, 0, 0], ["Pd", "4c", 0.25, 0.25, 0.25], ["P", "8h", 0, 0.1398, 0.5616], ["O", "4e", 0, 0.25, 0.6632], ["O", "8h", 0, 0.0574, 0.7031], ["O", "16j", 0.2192, 0.1374, 0.4434]], "relaxed_in": "r²SCAN", "starting_structure": "a calculated one from the Materials Cloud three-dimensional crystals database, as copied in the data set Massive Atomic Diversity"}, "ground_state": {"method": "r²SCAN", "program": "dft", "energy_above_hull_meV_per_atom": 0, "magnetic_order": "none"}, "notes_on_the_results": {"notes": ["ε∞ is 3.35 and ε₀ is 9.84, and 1/ε∞ − 1/ε₀, as a mean over directions, is 0.190. The longitudinal polar modes that screen most lie between 10 and 153 meV. One mean stands for them only roughly.", "Electrons, at the zone-boundary point k = (0, 0.5, 0.5): the conductivity mass is 4.1, and α uses ⟨√m⟩² = 5.4. Summed over the polar modes, α is 8.21, and with a mean phonon of 45 meV the length √(ħ/2mω) is 4.0 Å. The polaron is bound by 457 meV, and its mass is 470. With the band's anisotropy, the coupling adds to the polaron's mass, to first order, as α = 11.58 would in a round band. By direction and band, the masses run from about 2.4 to 170 or more, so one mass stands for them only roughly. The polaron's binding and mass count as no value, since so strongly coupled a carrier may well trap itself and hop, which a large polaron's model doesn't describe.", "Holes, at the zone-boundary point k = (0, 1, 0): the conductivity mass is 0.93, and α uses ⟨√m⟩² = 2.9. Summed over the polar modes, α is 5.18, and with a mean phonon of 51 meV the length √(ħ/2mω) is 5.1 Å. The polaron is bound by 283 meV, and its mass is 37. With the band's anisotropy, the coupling adds to the polaron's mass, to first order, as α = 11.51 would in a round band. By direction and band, the masses run from about 0.30 to 41 or more, so one mass stands for them only roughly. The polaron's mass counts as no value, since at so strong a coupling it rises steeply with any error in α, and the carrier may trap itself. Many carriers would lie further from the edge than the band was followed, so the conductivity mass and the polaron's mass are rough. At the zone-boundary point k = (0, 0.5, 0.5) the valence bands are within 0.03 eV of this edge, which a parabola with that conductivity mass wouldn't be, so the holes' values are rough.", "Each band within 0.12 eV of an edge is calculated out to 0.4 Å⁻¹ from it, and interpolated smoothly between the calculated directions. The conductivity mass is from the carriers' mean squared speed in those bands, by Boltzmann's weights. Their kT is set to two fifths of the phonons' energy, so that a parabolic band's current would be carried at that energy.", "For the coupling and the range of masses, a band is taken as a parabola in each direction, which understates α and the polaron's mass where it flattens further out. Where it doesn't reach the phonons' energy, the parabola is fitted where it comes nearest to that, and is rough. In the coupling, a split-off band counts by its Boltzmann factor at 300 K, or is left out if it's over 0.04 eV away and flat in some direction. A polaron's mass is the conductivity mass times the factor that Feynman's whole solution gives for the ellipsoid that best fits its band.", "With so narrow a calculated gap, ε∞ and a light band's mass can be far off, and the polarons' values with them.", "The remaining notes are on the crystal's structure and ground state.", "In our tests on compounds of Rh, Ir, Pd, Pt or Au with oxygen or a halogen, so narrow a gap in r²SCAN was typically 45 to 65% narrower than HSE06's, which may itself be too wide."]}, "run_times": {"this_property": ["r²SCAN DFPT Γ-point phonons, permittivity and Born charges with their ground state (22 atoms, 135 k-points, 135-point k-mesh for the density and further k-points of its own for the field's response): 3.1 min on 16 vCPUs (AMD EPYC).", "r²SCAN single point with band energies, 2 runs (22 atoms, 96 k-points): 11 s (bands at 56 k-points) and 19 s (bands at 105 k-points) on 16 vCPUs (AMD EPYC).", "r²SCAN single point with band energies (22 atoms, 96 k-points, bands at 169 k-points): 63 s on 4 vCPUs (Intel Xeon).", "Together these used 63 vCPU-minutes."]}}